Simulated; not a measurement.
{"formula": "RbTlMgF4", "space_group": "I4mm", "property": "band gap", "method": {"name": "HSE06, without phonons or spin–orbit coupling, but for the values that name the coupling", "program": "our DFT code", "known_error": "In our tests on ten halides of Tl or Pb, HSE06 without spin–orbit coupling missed the measured gap by 0.3 eV on average, either way."}, "notes": ["The change that spin–orbit coupling makes to the gap is from HSE06 made self-consistent with it.", "In our tests on five halides of Tl or Pb, HSE06's gap with the coupling was 0.4 to 1.0 eV narrower than the measured one.", "Coordinates of k are in the reciprocal axes of the conventional cell."], "structure": {"cell": {"a": 4.03, "c": 14.048}, "sites": [["Rb", "2a", 0, 0, 0], ["Tl", "2a", 0, 0, 0.2988], ["Mg", "2a", 0, 0, 0.653], ["F", "2a", 0, 0, 0.5129], ["F", "2a", 0, 0, 0.7947], ["F", "4b", 0, 0.5, 0.1548]], "relaxed_in": "r²SCAN", "starting_structure": "a calculated one from the Alexandria database"}, "values": {"band_gap_eV": 5.35, "gap_type": "direct", "valence_top_at": "zone-boundary point k = (0.5, 0, 0.5)", "conduction_bottom_at": "zone-boundary point k = (0.5, 0, 0.5)", "least_direct_gap_eV": 5.35, "band_gap_with_spin_orbit_eV": 5.07, "least_direct_gap_with_spin_orbit_eV": 5.07}, "ground_state": {"method": "r²SCAN", "program": "our DFT code", "energy_above_hull_meV_per_atom": 13, "band_gap_eV": 4.66, "band_gap_with_spin_orbit_eV": 4.36, "magnetic_order": "none"}, "repeats": [{"of": "relaxation and ground state", "report": ["VASP relaxed RbTlMgF₄ again in r²SCAN, from our DFT code's structure but with its own starting spins, with VASP's own PAW files and energies of the elements. Our DFT code's values are in brackets.", "It has space group I4mm, with a = 4.024 Å (4.030 Å), c = 14.055 Å (14.048 Å), and no atom shifted by more than 0.008 Å within the cell.", "Formation energy: −3.071 eV per atom (−3.055).", "Volume: 16.26 Å³ per atom (16.30).", "Gap in HSE06: 5.35 eV (5.35).", "Gap in r²SCAN: 4.66 eV (4.66).", "For the gap, VASP ran HSE06 on a coarse k-mesh. Its gap is corrected by the change in our DFT code's from that mesh to the ground state's, which is under 0.01 eV."], "run_times": {"this_calculation": ["The learned potential PET-OMat, finite-difference Hessian to precondition DFT's relaxation (7 atoms): 9 s on 4 vCPUs (AMD EPYC).", "Our DFT code, HSE06 single point with band energies (7 atoms, 25 k-points, bands at 1 k-point): 13 s on 16 vCPUs (Intel Xeon)."]}}], "run_times": {"this_property": ["Our DFT code, HSE06 single point with band energies, 2 runs (7 atoms): 6 s (32 k-points, bands at 1 k-point) and 16 s (75 k-points, bands at 2 k-points) on 16 vCPUs.", "Our DFT code, HSE06+SOC single point with band energies (7 atoms, 32 k-points, bands at 1 k-point): 25 s on 16 vCPUs (Intel Xeon).", "Together these used 13 vCPU-minutes."]}}